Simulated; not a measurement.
{"formula": "Y4Cu5Zn3", "space_group": "Pm", "property": "electric field gradients and quadrupole couplings", "method": {"name": "r²SCAN", "program": "dft", "known_error": "In our tests on 74 crystals, 83 quadrupole couplings of various elements lay typically 10% from the measured ones, and within 25% four times in five, though small ones can be far off."}, "notes": ["The gradients are for atoms at rest. Vzz is the tensor's principal value of largest size. A coupling is the size of eQVzz/h, for the isotope's tabulated quadrupole moment Q (Stone, IAEA, INDC(NDS)-0833, 2021). A site's number counts its element's sites in the structure's order."], "values": {"sites": {"Y1": {"Vzz_1e21_V_per_m2": 2.13, "asymmetry": 0.05}, "Y2": {"Vzz_1e21_V_per_m2": 1.18, "asymmetry": 0.47}, "Y3": {"Vzz_1e21_V_per_m2": 1.91, "asymmetry": 0.24}, "Y4": {"Vzz_1e21_V_per_m2": 1.85, "asymmetry": 0.2}, "Cu1": {"Vzz_1e21_V_per_m2": 5.18, "asymmetry": 0.09, "Vzz_axis": "at 72° to its shortest bond (to Cu)", "isotope": "63Cu", "quadrupole_coupling_size_MHz": 27.6, "highest_NQR_line_MHz": 13.8}, "Cu2": {"Vzz_1e21_V_per_m2": 3.61, "asymmetry": 0.04, "Vzz_axis": "at 77° to its shortest bond (to Cu)", "isotope": "63Cu", "quadrupole_coupling_size_MHz": 19.2, "highest_NQR_line_MHz": 9.59}, "Cu3": {"Vzz_1e21_V_per_m2": 4.03, "asymmetry": 0.34, "Vzz_axis": "at 79° to its shortest bond (to Zn)", "isotope": "63Cu", "quadrupole_coupling_size_MHz": 21.5, "highest_NQR_line_MHz": 10.9}, "Cu4": {"Vzz_1e21_V_per_m2": 3.29, "asymmetry": 0.31, "Vzz_axis": "at 77° to its shortest bond (to Cu)", "isotope": "63Cu", "quadrupole_coupling_size_MHz": 17.5, "highest_NQR_line_MHz": 8.88}, "Cu5": {"Vzz_1e21_V_per_m2": 4.9, "asymmetry": 0.12, "Vzz_axis": "at 75° to its shortest bond (to Zn)", "isotope": "63Cu", "quadrupole_coupling_size_MHz": 26.0, "highest_NQR_line_MHz": 13.1}, "Zn1": {"Vzz_1e21_V_per_m2": 3.45, "asymmetry": 0.26, "isotope": "67Zn", "quadrupole_coupling_size_MHz": 10.2, "highest_NQR_line_MHz": 3.01}, "Zn2": {"Vzz_1e21_V_per_m2": 3.0, "asymmetry": 0.37, "isotope": "67Zn", "quadrupole_coupling_size_MHz": 8.86, "highest_NQR_line_MHz": 2.59}, "Zn3": {"Vzz_1e21_V_per_m2": 3.72, "asymmetry": 0.43, "isotope": "67Zn", "quadrupole_coupling_size_MHz": 11.0, "highest_NQR_line_MHz": 3.19}}}, "structure": {"cell": {"a": 6.911, "b": 4.356, "c": 7.292, "beta": 91.59}, "sites": [["Y", "1a", 0, 0, 0], ["Y", "1a", 0.4946, 0, 0.9019], ["Y", "1b", 0.0192, 0.5, 0.3981], ["Y", "1b", 0.5151, 0.5, 0.4891], ["Cu", "1a", 0.2093, 0, 0.6061], ["Cu", "1a", 0.3175, 0, 0.2803], ["Cu", "1a", 0.7082, 0, 0.283], ["Cu", "1b", 0.307, 0.5, 0.1106], ["Cu", "1b", 0.8042, 0.5, 0.7872], ["Zn", "1a", 0.8209, 0, 0.6173], ["Zn", "1b", 0.1897, 0.5, 0.7775], ["Zn", "1b", 0.6939, 0.5, 0.1138]], "relaxed_in": "r²SCAN", "starting_structure": "a guess, made by putting other elements into another crystal's structure, and relaxing or resizing it with learned potentials"}, "ground_state": {"method": "r²SCAN", "program": "dft", "energy_above_hull_meV_per_atom": 4, "magnetic_order": "none"}, "notes_on_the_results": {"notes": ["By Löwdin's projections, Cu1's d orbitals hold 9.73 electrons, and dxy + dx²−y² − (dxz + dyz)/2 − dz² is +0.01, with z along the axis of Vzz; Cu3's d orbitals hold 9.73 electrons, and dxy + dx²−y² − (dxz + dyz)/2 − dz² is 0.00, with z along the axis of Vzz; Cu5's d orbitals hold 9.74 electrons, and dxy + dx²−y² − (dxz + dyz)/2 − dz² is +0.01, with z along the axis of Vzz. These counts move charge from anions to cations, so they compare only between sites with like neighbours, and to about 0.03 electron. A positive imbalance makes Vzz more positive, but uneven p orbitals, which aren't counted, often outweigh it.", "At Y1, Y2, Y3, Y4, Zn1, Zn2 and Zn3, a coarser mesh of k-points may change the gradient by up to a quarter, or by 0.04 × 10²¹ V/m² where it is small."]}, "run_times": {"this_property": ["r²SCAN single point with electric field gradients, 2 runs (12 atoms): 38 s (400 k-points) and 67 s (882 k-points) on 16 vCPUs (AMD EPYC).", "r²SCAN single point (12 atoms, 400 k-points): 45 s on 16 vCPUs (AMD EPYC).", "Together these used 40 vCPU-minutes."]}}